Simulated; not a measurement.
{"formula": "Ti2Ni2GaSb", "space_group": "I-42d", "property": "lattice thermal conductivity", "of": {"temperature_K": 600}, "method": {"name": "the phonons' Boltzmann equation with three-phonon, four-phonon and isotope scattering, and wave-like tunnelling between branches, on forces from r²SCAN", "program": "The DFT code, phono3py 4.13 and FourPhonon 1.3, with our own scripts for the force constants", "known_error": "In our test of r²SCAN near 300 K on 44 crystals that are bonded in three dimensions, it lay typically 13% above single crystals' measured values and 50% above polycrystals', and one in ten was off by a factor of 2."}, "notes": ["The crystal is taken as perfectly ordered, and any mixing of its elements on one kind of site, as in a solid solution, would usually lower the conductivity, and greatly if their masses differ widely.", "The conductivity is a mean over directions, for the perfect lattice as it is at 0 K, whether or not that survives to this temperature.", "The force constants were fitted to the forces in 118 randomly displaced supercells, with Born charges found by perturbation theory with r²SCAN.", "The strongest bonds set the cubic forces' share, which says little of a loosely held atom.", "The carriers' medians are weighted by the heat that each mode carries, and that of the free path needn't be the product of the other two. These medians follow whichever modes still carry the heat, so more scattering can raise them.", "Branches are counted from the lowest at each wavevector.", "The phonons' mesh has 810 wavevectors, and a listed mode's share of the heat is that of all its equivalent wavevectors together. The modes nearest Γ also stand for the longer waves that the mesh misses, so their shares, and those of the lowest frequencies, depend on the mesh.", "Tunnelling between branches is in the conductivity, and is left out of the shares of the heat and of the medians.", "Wavevectors q are in the reciprocal axes of the conventional cell.", "The values leave out spin–orbit coupling.", "The remaining notes are on the crystal's structure and ground state.", "In an intermetallic compound, boride, carbide or silicide of a transition metal, the gap in r²SCAN can be too wide as well as too narrow."], "structure": {"cell": {"a": 5.783, "c": 11.537}, "sites": [["Ti", "8c", 0, 0, 0.2422], ["Ni", "8d", 0.2453, 0.25, 0.125], ["Ga", "4a", 0, 0, 0], ["Sb", "4b", 0, 0, 0.5]], "relaxed_in": "r²SCAN", "starting_structure": "a calculated one from the Open Quantum Materials Database"}, "values": {"conductivity_W_per_m_K": 6.4, "conductivity_by_axis_W_per_m_K": {"a": 6.6, "b": 6.6, "c": 6.1}, "isotopically_pure_conductivity_W_per_m_K": 6.5, "conductivity_in_100_nm_grains_W_per_m_K": 4.4, "conductivity_by_axis_within_one_100_nm_grain_W_per_m_K": {"a": 4.6, "b": 4.6, "c": 4.2}, "frequency_below_which_heat_is_carried_in_100_nm_grains_cm-1": {"50%": 86, "90%": 158}, "percent_of_heat_by_the_lowest_three_branches_in_100_nm_grains": 76, "lattice_thermal_diffusivity_mm2_per_s": 2.6, "isochoric_heat_capacity_MJ_per_m3_K": 2.52, "heat_carriers": {"median_free_path_nm": 33, "median_speed_km_per_s": 3.2, "median_lifetime_ps": 9.3, "percent_of_heat_capacity_that_carries_half_the_heat": 1.0}, "frequency_below_which_heat_is_carried_cm-1": {"50%": 75, "90%": 146}, "percent_of_heat_by_frequency_cm-1": {"0 to 40": 21, "40 to 60": 16, "60 to 80": 18, "80 to 100": 18, "100 to 120": 13, "120 to 140": 4, "140 to 160": 5, "160 to 180": 1, "180 to 200": 1, "over 200": 4}, "percent_of_heat_by_branch": {"1": 24, "2": 28, "3": 31, "4": 3, "5": 1, "6": 1, "7 to 36": 12}, "modes_that_carry_the_most_heat": [{"branch": 3, "at": "q = (1/9, 0, 1/5)", "equivalent_wavevectors": 8, "frequency_cm-1": 51, "speed_km_per_s": 5.8, "lifetime_ps": 24, "percent_of_heat": 4.3}, {"branch": 3, "at": "q = (1/9, 0, 0)", "equivalent_wavevectors": 4, "frequency_cm-1": 38, "speed_km_per_s": 5.9, "lifetime_ps": 27, "percent_of_heat": 3.1}, {"branch": 3, "at": "q = (1/9, 1/9, 1/5)", "equivalent_wavevectors": 8, "frequency_cm-1": 64, "speed_km_per_s": 5.7, "lifetime_ps": 17, "percent_of_heat": 2.7}, {"branch": 1, "at": "q = (1/9, 0, 0)", "equivalent_wavevectors": 4, "frequency_cm-1": 22, "speed_km_per_s": 3.4, "lifetime_ps": 69, "percent_of_heat": 2.6}, {"branch": 2, "at": "q = (1/9, 0, 0)", "equivalent_wavevectors": 4, "frequency_cm-1": 22, "speed_km_per_s": 3.4, "lifetime_ps": 67, "percent_of_heat": 2.6}, {"branch": 2, "at": "q = (1/9, 0, 1/5)", "equivalent_wavevectors": 8, "frequency_cm-1": 30, "speed_km_per_s": 3.4, "lifetime_ps": 37, "percent_of_heat": 2.3}, {"branch": 3, "at": "q = (2/9, 1/9, 1/5)", "equivalent_wavevectors": 16, "frequency_cm-1": 89, "speed_km_per_s": 5.3, "lifetime_ps": 9.3, "percent_of_heat": 2.1}, {"branch": 3, "at": "q = (1/9, 1/9, 0)", "equivalent_wavevectors": 4, "frequency_cm-1": 54, "speed_km_per_s": 5.8, "lifetime_ps": 22, "percent_of_heat": 2.1}], "heat_capacity_weighted_anharmonic_linewidth_percent_of_frequency": 1.1, "cubic_forces_at_classical_thermal_displacements_percent_of_harmonic": 19, "four_phonon_percent_of_heat_carrying_phonons_scattering": 5, "tunnelling_percent_of_conductivity": 5}, "ground_state": {"method": "r²SCAN", "program": "dft", "energy_above_hull_meV_per_atom": 0, "magnetic_order": "none"}, "notes_on_the_results": {"notes": ["The conductivity would be 6% higher without four-phonon scattering, and unchanged in the relaxation-time approximation.", "Our own correction for the longest sound waves, which phono3py's mesh samples poorly, gives 11% of the conductivity.", "The grains' walls are taken to scatter every phonon. The conductivity in grains includes 0.32 W/(m K) of tunnelling, which was calculated again with the walls' scattering added to the modes' widths. The values by axis within one grain include tunnelling.", "Tunnelling isn't calculated again for the mean values without four-phonon scattering and with one isotope of each element, but is held at 0.32 W/(m K).", "By the fitted force constants, the lowest optical mode at Γ is 122 cm⁻¹, moving the atoms mostly perpendicular to c, with 62% of its kinetic energy on Sb and 19% on Ti; and the lowest mode of the waves that double the cell, at the zone-boundary point q = (0, 0, 1), is 87 cm⁻¹, moving the atoms mostly perpendicular to c, with 36% of its kinetic energy on Sb, 25% on Ni, 20% on Ti and 19% on Ga. A mode can be low because its atoms are heavy, so these shares needn't show which atom is held most loosely.", "A separate calculation of its harmonic spectrum, by frozen waves, found no imaginary mode at its own wavevectors."]}, "run_times": {"this_property": ["Drawing of randomly displaced supercells: 2 s on 4 vCPUs (Intel Xeon).", "r²SCAN single point, 98 runs: from 8 s (48 atoms, 2×2×2 k-mesh) to 40 s (60 atoms, 16 k-points) on 16 vCPUs (AMD EPYC), summing to 33 min.", "r²SCAN single point, 24 runs (36 atoms): from 28 s (9 k-points) to 48 s (12 k-points) on 4 vCPUs (AMD EPYC), summing to 15 min.", "r²SCAN DFPT permittivity and Born charges with their ground state (12 atoms, 200 k-points, further k-points of its own for the field's response): 21 s on 16 vCPUs (AMD EPYC).", "phono3py and FourPhonon, phonon Boltzmann transport with three-phonon scattering and randomly sampled four-phonon processes, after a fit of force constants to given forces (12 atoms, 810 three-phonon q-points): 3.5 min on 16 vCPUs (AMD EPYC).", "Together these used 11 vCPU-hours."]}}